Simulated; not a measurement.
{"formula": "Mn3Co20B6", "space_group": "Fm-3m", "property": "magnetocrystalline anisotropy and orbital moments", "method": {"name": "r²SCAN with spin–orbit coupling, by second variation with a local stand-in for r²SCAN's exchange–correlation kernel in the spins' response", "program": "dft", "known_error": "We haven't tested its orbital moments against measurements."}, "notes": ["Orbital moments are means over a site's atoms, within atomic spheres, in second variation, and positive where parallel to the atom's spin.", "The finest k-mesh has 125 points, with 158 empty bands and a smearing of 0.1 eV.", "An element's sites are numbered as they come in the structure.", "The remaining notes are on the crystal's structure and ground state.", "r²SCAN puts the magnetic metals Cr, Fe and Co too low in energy beside many of their compounds, so one that has been made can seem unstable, most of all where that element is among its competing phases.", "r²SCAN can give a metal moments that are too large, or that the real one lacks, and can choose the wrong order."], "values": {"anisotropy_constant_MJ_per_m3": null, "spin_magnetisation_T": 1.53, "orbital_moments_μB": {"spins along a": {"Mn1": 0.013, "Mn2": 0.011, "Co1": 0.054, "Co2": 0.063}}}, "measured": ["Measured on Mn3Co20B6 (alloy, Fm-3m): saturation moment per atom 0.6931 μB (6 K, SQUID magnetometry)."], "structure": {"cell": {"a": 10.434}, "sites": [["Mn", "4a", 0, 0, 0], ["Mn", "8c", 0.25, 0.25, 0.25], ["Co", "32f", 0.3833, 0.3833, 0.3833], ["Co", "48h", 0, 0.173, 0.173], ["B", "24e", 0.2703, 0, 0]], "relaxed_in": "r²SCAN", "starting_structure": "a calculated one from the Materials Project"}, "ground_state": {"method": "r²SCAN", "program": "dft", "energy_above_hull_meV_per_atom": 44, "magnetic_order": "ferromagnetic"}, "notes_on_the_results": {"notes": ["Spin–orbit coupling is added to the collinear state by second variation. In r²SCAN the spin moments within atomic spheres are Mn1 3.46, Mn2 3.44, Co1 1.26, Co2 1.62, B −0.14 μB.", "The crystal and its order are cubic, so to second order in the coupling no direction is favoured. The fourth-order constant that is left isn't calculated. In a metal it is usually some hundredths of a MJ/m³, but can be much more where an atom has a large orbital moment."]}, "run_times": {"this_property": ["r²SCAN single point with force-theorem magnetic anisotropy (29 atoms, 5×5×5 k-mesh, spin-polarised): 52 s on 16 vCPUs (AMD EPYC)."]}}